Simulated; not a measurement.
{"formula": "ZnGa2Se4", "space_group": "I-4", "property": "point defect", "of": {"defect": "Ga vacancy", "site": ["Ga", "2b", 0, 0, 0.5]}, "method": {"name": "r²SCAN supercell at one k-point, searched from several starting structures in PBEsol, corrected for its size, and set against HSE06's band edges", "program": "VASP 6.6.1, with our DFT code for the band edges and the permittivity, and pydefect 0.10.1 for the correction", "known_error": "This sort of defect wasn't checked systematically, but donors' levels deeper than 0.1 eV were 0.4 eV from measured ones on average, and anion vacancies' 0.6 eV, and localised holes were up to 0.8 eV too deep; formation energies were 0.5 eV off for Schottky and Frenkel pairs, nearly all in halides, and a like calculation of neutral oxygen vacancies was 0.8 eV off."}, "notes": ["The remaining notes are on the crystal's structure and ground state.", "The gap in r²SCAN is typically 20 to 30% too narrow, by our tests."], "caution": "Some of these results are doubtful; see the notes after them.", "structure": {"cell": {"a": 5.569, "c": 10.929}, "sites": [["Zn", "2a", 0, 0, 0], ["Ga", "2b", 0, 0, 0.5], ["Ga", "2c", 0, 0.5, 0.25], ["Se", "8g", 0.2362, 0.257, 0.6322]], "relaxed_in": "r²SCAN", "starting_structure": "a calculated one from the Materials Project"}, "values": {"host_band_gap_eV": 2.52, "stable_charges": [3, 2, 1, -1, -2, -3], "further_charges_may_be_stable": true, "transition_levels": [{"charges": "+3/+2", "above_valence_band_eV": 0.1, "below_conduction_band_eV": 2.41}, {"charges": "+2/+1", "above_valence_band_eV": 0.55, "below_conduction_band_eV": 1.97}, {"charges": "+1/-1", "above_valence_band_eV": 0.77, "below_conduction_band_eV": 1.75}, {"charges": "-1/-2", "above_valence_band_eV": null, "below_conduction_band_eV": null}, {"charges": "-2/-3", "above_valence_band_eV": 1.85, "below_conduction_band_eV": 0.67, "kind": "hole localised at the defect"}], "formation_energy_with_fermi_level_at_valence_band_top_eV": {"+3": 1.19, "+2": 1.29, "+1": 1.84, "0": 2.83, "-1": 3.38, "-2": 4.58, "-3": 6.43}, "formation_energy_with_fermi_level_in_mid_gap_eV": 2.07, "growth_for_these_energies": {"favours_the_defect": "most", "chemical_potentials_from_elements_at_0_K_eV": {"Ga": -1.85}, "in_equilibrium_with": ["elemental Se", "solid ZnSe from the Materials Project"]}, "opposite_growth": {"chemical_potentials_from_elements_at_0_K_eV": {"Ga": -0.45}, "in_equilibrium_with": ["solid ZnSe from the Materials Project", "solid GaSe from the Materials Project"], "adds_to_formation_energy_eV": 1.4}, "unpaired_electrons": {"+3": 0, "+2": 1, "+1": 0, "-1": 2, "-2": 1, "-3": 0}, "capture_of_a_carrier": {"charge_before": 1, "captures": "electron", "zero_phonon_line_eV": 1.53, "relaxation_energy_eV": 1.35, "mean_phonon_energy_meV": null, "huang_rhys_factor": null, "classical_barrier_to_nonradiative_capture_eV": null, "emission_peak_if_radiative_eV": null, "emission_width_at_300_K_eV": null}}, "ground_state": {"method": "r²SCAN", "program": "our DFT code", "energy_above_hull_meV_per_atom": 0, "magnetic_order": "none"}, "notes_on_the_results": {"notes": ["Charges from +3 to −3 were calculated, in a supercell of 56 atoms whose images lie 11.1 Å apart. There, at one mean-value k-point, away from Γ, VASP relaxed 40 defect structures with PBEsol, and then, with r²SCAN, the best at each charge that the defect held. A relaxation stops, often at its first step in the second functional, once it is predicted to gain under 4 meV more in the first or 8 meV in the second, and that gain is counted. One that runs out of steps may have up to 50 meV left. The size correction (after Kumagai and Oba) uses a static permittivity of 9.6 to 10.1 by axis. Of two sites it is on the one that is lowest at a charge of −3, by 0.10 eV in PBEsol. Its other charges were started only there, and on another site its levels may differ.", "Aligned by the mean electrostatic potential, HSE06's valence-band top lies 0.28 eV below r²SCAN's, and its conduction-band bottom 0.21 eV above r²SCAN's, whose gap is 2.02 eV with the supercell's settings. Unless it is said below, a deep level stays put while those edges move, so its depth changes by that edge's shift.", "The level (+1/−1) takes more than one electron at once (negative U), and there the charge 0 lies 0.22 eV higher. The level (−1/−2) isn't settled, since if the localised hole comes out too deep, it comes out too near the valence band. The crossing (−1/−3) doesn't depend on that, and lies 1.53 eV above the valence-band top. At the level (−2/−3) the hole is localised on a pair of Se that were 3.77 Å apart. Its energy is taken from the orbital that it empties, in the distorted cell with that orbital filled, since r²SCAN would spread it out, and moves with the valence-band top from r²SCAN to HSE06.", "At a charge of −3, its 4 nearest Se (at first 2.42 Å away) move about 0.1 Å inwards. At a charge of −1, with two unpaired electrons and 77% of the atoms' spin on four Se, its 4 nearest Se (at first 2.42 Å away) move by up to 0.4 Å inwards. At a charge of +1, one Se atom nearby moves 2.0 Å towards the site, and then has 2 Se at 2.38 Å. At a charge of +2, with one unpaired electron and 84% of the atoms' spin on four Se, one Se atom nearby moves 2.6 Å, into the empty site, and then has 3 Se at 2.45 to 2.55 Å. At a charge of +3, one Se atom nearby moves 2.4 Å, into the empty site, and then has 3 Se at 2.41 to 2.44 Å. At a charge of −2 the defect has the localised hole. It is shared by two Se, which close from 3.77 to 3.43 Å and hold 44% and 28% of its orbital.", "At a charge of +1 the defect can capture an electron from the conduction-band bottom, which frees 1.53 eV. The atoms then rearrange, by 26.5 amu^½ Å in mass-weighted distance, and give 1.35 eV to phonons, so the emission peaks at 0.18 eV. Of that relaxation, 0.07 eV is the correction for the cell's size, mostly for the ions' polarisation beyond it. The motion and its forces are only those within the cell. An atom moves by 1.5 Å or more, so that distance is too long if a like site lies nearer. By the forces that set off that motion, the phonons' mean energy is 12 meV, and so the Huang–Rhys factor is 115. That makes the band 0.30 eV wide at half its height in the cold, and 0.63 eV at 300 K. The two states' parabolas cross 0.01 eV up, which is the classical barrier to capture without light. Any error in HSE06's gap passes into these energies. This capture is at the level (+1/0), 0.98 eV above the valence-band top and 1.53 eV below the conduction-band bottom. That isn't among the levels above, since the state at a charge of 0 misses being stable by 0.22 eV where it comes nearest. In that state, with one unpaired electron and 82% of the atoms' spin on two Se, one Se atom nearby moves 1.6 Å towards the site, and then has 1 Se at 2.41 Å and 1 Ga at 2.55 Å. One pair of parabolas doesn't describe so long a move, so the phonons' energy, the Huang–Rhys factor and the barrier can't be trusted. By these energies so much of what the capture frees goes to phonons that it would hardly give light, so its peak and width are only for information. In our tests in GaN, this method's emission peaks were 0.15 to 0.9 eV too low.", "At a charge of −1 or above, the vacancy's holes can bond the anions around it in many ways. So further starting structures brought those anions together, or moved one towards the empty site. The most promising new structures, if any, were also relaxed in r²SCAN, and count where it finds them clearly lower. A still lower one isn't ruled out. That near the valence-band top, and at so high a charge, (+3/+2) may not lie in the gap at all, given the error of the correction for the cell's size.", "With the Fermi level at the conduction-band bottom, Zn on Ga's site and a distant vacancy of Zn together cost 1.5 eV less, so there this vacancy may turn into such a pair. A separate search, for the crystal's neutral vacancies, which our DFT code relaxed from a learned potential's guesses, found this defect lower, with a formation energy at the valence-band top of 1.66 eV at a charge of 0, though perhaps on another site. So a stable charge or a level may be missing or wrong here.", "These numbers aren't settled, and are only for information. Counted from the valence-band top, the runs put the level (−1/−2) at 1.21 eV.", "With the Fermi level less than 0.37 eV below the conduction-band bottom its energy is below zero, so it would form until it had pushed the Fermi level back.", "The size correction reaches 2.0 eV, so the energy at a charge of −3 is less sure. The level (+3/+2) lies inside r²SCAN's own valence band, and would leave the gap if it moved with that edge to HSE06's. Each charge's spin was chosen at a k-point that splits degenerate levels, and in PBEsol unless another came close there, so a higher one may be the true one. At a charge of +2 and +3 it has in effect become Se on Ga's site beside a vacancy of Se. No barrier to that change was calculated, so a plain vacancy may persist, with other levels. Only the nearest neighbours are listed, so longer bonds may be left out. HSE06 often makes so wide a gap too narrow, by a few tenths of an eV or, in the widest, by over 2 eV, so levels may lie further from one edge or both than is given, and one just inside the true gap may be missed. The edges' error also passes into the formation energies of charged states, and of those with a shallow or localised carrier."]}, "run_times": {"this_property": ["Our DFT code, r²SCAN single point (7 atoms, 4×4×4 k-mesh): 7 s on 4 vCPUs (AMD EPYC).", "Our DFT code, HSE06 single point with band energies (7 atoms, 4×4×4 k-mesh, bands at 2 k-points): 37 s on 16 vCPUs (AMD EPYC).", "Our DFT code, r²SCAN single point with band energies (7 atoms, 128 k-points, bands at 4 k-points): 13 s on 4 vCPUs (AMD EPYC).", "Our DFT code, r²SCAN DFPT Γ-point phonons, permittivity and Born charges with their ground state (7 atoms, 5×5×5 k-mesh, further k-points of its own for the field's response): 41 s on 16 vCPUs (AMD EPYC).", "pydefect, finite-size charge corrections, 52 runs: 2 to 5 s each on 4 vCPUs, summing to 2.1 min.", "Its runs, timed or not, include those on the perfect crystal, and any on an element, but not those behind its hull of competing phases."]}}